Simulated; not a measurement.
{"formula": "Ba2VO(PO4)2", "space_group": "C2/c", "property": "surface energy and band edges", "of": {"face": "(2 0 -1)", "termination": "half a plane of Ba2O2, with OP at 1.39 Å, 2 O at 1.68 Å, VO at 1.90 Å, 2 O at 2.13 Å, OP at 2.42 Å, Ba2O2 at 3.77 Å and OP at 5.13 Å beneath it as cut"}, "method": {"name": "r²SCAN+U (U = 1 eV on V) on a slab", "program": "dft", "known_error": "Magnets with a gap are untested, and on ten faces of other crystals ionisation energies were on average 0.8 eV too low in r²SCAN and 0.4 eV off in HSE06, and up to 1.7 and 1.1 too low. No slab in those tests had a U."}, "notes": ["The slab was started in the crystal's magnetic order, and no other was tried at the face.", "The band edges are the crystal's own, and leave out the face's states in the gap.", "The moments are sizes, for each element's outermost atoms, however deep those lie. Each is within a sphere whose radius is about 0.4 of its atom's shortest bond, so a change in that bond at the face changes the value by that alone.", "The cut leaves half of one plane on each side, and a face that ends in a whole plane can have very different values.", "The cut breaks 14.0 Ba–O (2.73 to 3.22 Å) and 3.5 V–O (1.99 Å) bonds per nm², for the two new faces together.", "In the slab's middle, the orbitals that have a U started from the crystal's own filling. Near its faces they went on from a thinner slab's, which had started from that too. The free atoms were slightly shaken. The outer ions' other fillings weren't searched, and one may lie lower.", "The slab is bare and stoichiometric. A learned potential (PET-OMat) chose its cut and starting positions, from which r²SCAN+U relaxed it, with its middle held. A reconstruction may have been missed.", "The remaining notes are on the crystal's structure and ground state.", "A measured crystal that otherwise matches it is reported with a distortion to a lower symmetry, which the calculated one lacks.", "r²SCAN+U can choose the wrong magnetic order, or give one to a crystal that really has none.", "A U can give moments to a compound with one d electron that really has none, as it does the metal SrVO₃, and VO₂, whose ions really pair."], "caution": "The crystal's structure or ground state is in some doubt; see the notes after the results.", "values": {"surface_energy_J_per_m2": 0.67, "ionisation_energy_eV": 4.84, "electron_affinity_eV": 2.54, "gap_at_face_eV": 2.08, "filled_surface_states_above_valence_top_eV": 0.22, "tensile_surface_stress_averaged_over_directions_N_per_m": -0.2, "outer_atoms_move_out_from_slab_middle_A": {"Ba": -0.3, "O": 0.02}, "moment_within_spheres_of_topmost_atoms_μB": {"V": 0.69}, "their_moment_within_spheres_in_the_crystal_μB": {"V": 0.71}}, "structure": {"cell": {"a": 17.633, "b": 5.483, "c": 9.453, "beta": 110.28}, "sites": [["Ba", "8f", 0.1628, 0.0183, 0.3271], ["V", "4e", 0, 0.5655, 0.25], ["P", "8f", 0.1306, 0.4688, 0.5743], ["O", "4e", 0, 0.8626, 0.25], ["O", "8f", 0.0556, 0.401, 0.4351], ["O", "8f", 0.1037, 0.4868, 0.7149], ["O", "8f", 0.1694, 0.29, 0.0582], ["O", "8f", 0.1909, 0.2572, 0.6016]], "relaxed_in": "r²SCAN+U (U = 1 eV on V)", "starting_structure": "a calculated one from the Materials Project", "slab": {"atoms": 84, "thickness_A": 22.4, "surface_cell": {"a": 5.48, "b": 10.81, "gamma": 75.3}}}, "ground_state": {"method": "r²SCAN+U", "program": "dft", "energy_above_hull_meV_per_atom": 0, "magnetic_order": "ferromagnetic", "kind_of_order_is_decided_in_this_method": false}, "notes_on_the_results": {"notes": ["A calculation of the band edges in HSE06 failed.", "The remaining notes are on the crystal's structure and ground state.", "The magnetic order is undecided, since the lowest states are too close to rank with confidence."]}, "run_times": {"this_property": ["The learned potential PET-OMat, first guess at the structure, which DFT may not use (28 atoms): 11 s on 4 vCPUs (AMD EPYC).", "The learned potential PET-OMat, screening and relaxations of candidate slabs, 4 runs: from 2.8 min (at most 96 atoms, 1 face) to 12 min (at most 96 atoms, 13 faces) on 16 vCPUs, summing to 24 min.", "r²SCAN+U relaxation in a fixed cell, 9 runs (spin-polarised): from 44 s (28 atoms, 32 k-points, 6 steps) to 4.8 min (84 atoms, 6 k-points, cell with vacuum, 7 steps) on 16 vCPUs (Intel Xeon), summing to 21 min.", "r²SCAN+U single point, 12 runs (spin-polarised): from 18 s (28 atoms, 36 k-points) to 3.0 min (84 atoms, 12 k-points, cell with vacuum) on 16 vCPUs (Intel Xeon), summing to 16 min.", "r²SCAN+U single point with band energies, 3 runs (84 atoms, spin-polarised, cell with vacuum): from 5.1 min (9 k-points, bands at 14 k-points) to 7.7 min (12 k-points, bands at 22 k-points) on 16 vCPUs (Intel Xeon), summing to 19 min.", "r²SCAN+U single point with band energies (28 atoms, 16 k-points, bands at 1 k-point, spin-polarised): 31 s on 4 vCPUs (Intel Xeon).", "HSE06 single point with band energies (28 atoms, 16 k-points, bands at 1 k-point, spin-polarised): 42 s on 16 vCPUs (AMD EPYC).", "HSE06 single point, 2 runs (56 atoms, spin-polarised, cell with vacuum): 41 min (6 k-points) and 71 min (4 k-points) on 16 vCPUs (Intel Xeon).", "HSE06 single point, unfinished (56 atoms, 6 k-points, spin-polarised, cell with vacuum): 5.0 h on 16 vCPUs (Intel Xeon).", "Together these used 131 vCPU-hours.", "These runs were for 3 cuts of its faces together."]}}